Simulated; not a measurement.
{"formula": "Y3AsP2", "space_group": "I4/mmm", "property": "relaxed structure and formation energy", "method": {"name": "r²SCAN", "program": "dft", "known_error": "On compounds other than oxides and halides in our tests, it missed measured formation enthalpies by 0.06 eV per atom and volumes by 1.6% on average. Its competing phases and elements may have used any of our builds. Put on one zero, their energies agreed within 0.13 meV per atom in nine of ten, but about one magnetic run in fifty ended in another state."}, "notes": ["A learned potential took the relaxation's first steps, and DFT finished it. No distortion of lower symmetry was looked for, except any that an order of spins or orbitals brings, so the crystal may be unstable against one.", "The hull is built from a list of measured and predicted phases of these elements, in the same method. Most of those were relaxed by a learned potential and then loosely by DFT, which in a few left the potential's cell as it was.", "In our tests the cohesive energies of 22 transition metals missed by 0.4 eV per atom on average, and a compound carries its elements' errors in proportion.", "The states at the Fermi level are averaged over about 0.1 eV.", "A label such as Y1 counts that element's sites, in the structure's order.", "The formation energy is relative to hcp Y (ferromagnetic in r²SCAN, unlike the real metal; the moments lower that metal by about 40 meV per Y atom), black As (not its usual form) and black P (measured enthalpies usually start from red P or else from white P, which lies higher).", "Our list of phases has no other structure of this formula, so none was compared."], "structure": {"cell": {"a": 4.053, "c": 17.188}, "sites": [["Y", "2a", 0, 0, 0], ["Y", "4e", 0, 0, 0.3311], ["As", "2b", 0, 0, 0.5], ["P", "4e", 0, 0, 0.1667]], "relaxed_in": "r²SCAN", "before_relaxation": {"source": "a calculated one from the Alexandria database", "space_group": "I4/mmm", "cell": {"a": 4.052, "c": 17.185}, "sites": [["Y", "2a", 0, 0, 0], ["Y", "4e", 0, 0, 0.3308], ["As", "2b", 0, 0, 0.5], ["P", "4e", 0, 0, 0.1666]]}}, "values": {"formation_energy_eV_per_atom": -1.848, "energy_above_hull_meV_per_atom": 6, "cohesive_energy_eV_per_atom": 5.51, "band_gap_eV": 0.0, "states_at_fermi_level_per_eV_per_atom": 0.08, "unenhanced_sommerfeld_coefficient_mJ_per_K2_per_mol_of_atoms": 0.18, "density_g_per_cm3": 4.75, "volume_Å3_per_atom": 23.53, "magnetic_order": "none", "dimensions_of_bonding": 3, "is_polar": false, "nearest_neighbours_Å": {"Y–P": 2.83, "Y–As": 2.87}, "neighbours": {"Y1": "2 P at 2.87 Å and 4 As at 2.87 Å [YP₂As₄ octahedron]", "Y2": "5 P (1 at 2.83 and 4 at 2.87 Å) and 1 As at 2.90 Å [YP₅As octahedron]", "As": "6 Y (4 at 2.87 and 2 at 2.90 Å)", "P": "6 Y (1 at 2.83 and 5 at 2.87 Å)"}, "shortest_distances_of_other_pairs_Å": {"Y–Y": 4.0}, "lowest_mixture_of_other_formulas": [{"formula": "YP", "space_group": "Fm-3m", "share_of_atoms": 0.667, "formation_energy_eV_per_atom": -1.872, "structure_is_from": "the Materials Project"}, {"formula": "YAs", "space_group": "Fm-3m", "share_of_atoms": 0.333, "formation_energy_eV_per_atom": -1.816, "structure_is_from": "the Materials Project"}], "energy_above_that_mixture_meV_per_atom": 6}, "notes_on_the_results": {"notes": ["Through its 4 As and 2 P, Y1 shares edges with 12 Y, and corners with 6 Y (Y–P/As–Y 180°). Through its 1 As and 5 P, Y2 shares edges with 12 Y, and corners with 6 Y (Y–P/As–Y 179 to 180°).", "No lower state came from starting with parallel spins.", "It has no gap, as the valence and conduction bands overlap, by at least 0.53 eV."]}, "run_times": {"relaxation_and_ground_state": ["The learned potential PET-MAD, first guess at the structure, which DFT may not use (6 atoms): 11 s on 4 vCPUs (AMD EPYC).", "r²SCAN single point, 5 runs (6 atoms): from 6 s (243 k-points, light settings) to 10 s (576 k-points) on 4 vCPUs (AMD EPYC), summing to 40 s.", "r²SCAN relaxation (6 atoms, 243 k-points, 4 steps): 11 s on 4 vCPUs (AMD EPYC).", "r²SCAN single point with band energies, 2 runs (6 atoms, 400 k-points): 8 s (bands at 15 k-points) and 16 s (bands at 157 k-points) on 4 vCPUs (AMD EPYC).", "r²SCAN single point with band energies (6 atoms, 400 k-points, bands at 461 k-points): 10 s on 16 vCPUs (AMD EPYC).", "Together these used 8.4 vCPU-minutes."]}}